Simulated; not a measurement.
{"formula": "Gd4GaSbS9", "space_group": "Aea2", "property": "a calculation that gave no result", "of": {"calculation": "magnetocrystalline anisotropy", "settings": {"functional": "r2SCAN", "self-consistent": true}}, "method": {"name": "magnetocrystalline anisotropy, for the crystal as relaxed in r²SCAN", "program": "dft"}, "notes": ["The remaining notes are on the crystal's structure and ground state.", "The gap in r²SCAN is typically 20 to 30% too narrow, by our tests.", "r²SCAN can choose the wrong magnetic order, or give one to a crystal that really has none."], "caution": "The crystal's structure or ground state is in some doubt; see the notes after the results.", "structure": {"cell": {"a": 13.603, "b": 13.979, "c": 14.227}, "sites": [["Gd", "8b", 0.0995, 0.1719, 0], ["Gd", "8b", 0.1041, 0.1102, 0.4509], ["Gd", "8b", 0.185, 0.1661, 0.718], ["Gd", "8b", 0.1878, 0.3906, 0.4909], ["Ga", "8b", 0.0909, 0.3951, 0.227], ["Sb", "8b", 0.1141, 0.4213, 0.7633], ["S", "4a", 0, 0, 0.0069], ["S", "4a", 0, 0, 0.6359], ["S", "8b", 0.011, 0.1925, 0.8198], ["S", "8b", 0.0697, 0.2536, 0.5747], ["S", "8b", 0.0812, 0.0936, 0.2543], ["S", "8b", 0.0997, 0.4097, 0.935], ["S", "8b", 0.1882, 0.3019, 0.1324], ["S", "8b", 0.1977, 0.4865, 0.3143], ["S", "8b", 0.2451, 0.2326, 0.3861], ["S", "8b", 0.247, 0.0581, 0.0702]], "relaxed_in": "r²SCAN", "starting_structure": "a measured one from the Crystallography Open Database"}, "ground_state": {"method": "r²SCAN", "program": "dft", "energy_above_hull_meV_per_atom": 0, "magnetic_order": "antiferromagnetic", "kind_of_order_is_decided_in_this_method": false}, "notes_on_the_results": {"notes": ["The anisotropy is not settled, since the spins' response to spin–orbit coupling comes out unstable. An unstable response may be the method's fault, or the calculated collinear order may be no minimum.", "The remaining notes are on the crystal's structure and ground state.", "The magnetic order is undecided, since the lowest states are too close to rank with confidence."]}, "run_times": {"this_calculation": ["r²SCAN single point with force-theorem magnetic anisotropy, stopped by an error, 3 runs (60 atoms, 8 k-points, spin-polarised): 14 to 56 min each on 16 vCPUs, summing to 95 min."]}}